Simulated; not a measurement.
{"formula": "Co3RuGa4", "space_group": "Pmmm", "property": "altermagnetism and spin splitting", "method": {"name": "r²SCAN", "program": "dft", "known_error": "Its classing of a given order agreed with a second analysis for all 137 antiferromagnets in our tests, so it is as sure as the calculated order and structure."}, "notes": ["The remaining notes are on the crystal's structure and ground state.", "r²SCAN puts the magnetic metals Cr, Fe and Co too low in energy beside many of their compounds, so one that has been made can seem unstable, most of all where that element is among its competing phases.", "r²SCAN can give a metal moments that are too large, or that the real one lacks, and can choose the wrong order."], "structure": {"cell": {"a": 2.985, "b": 4.046, "c": 8.093}, "sites": [["Co", "1a", 0, 0, 0], ["Co", "2r", 0, 0.5, 0.2406], ["Ru", "1c", 0, 0, 0.5], ["Ga", "1f", 0.5, 0.5, 0], ["Ga", "1h", 0.5, 0.5, 0.5], ["Ga", "2s", 0.5, 0, 0.2437]], "relaxed_in": "r²SCAN", "starting_structure": "a calculated one from the Alexandria database"}, "values": {"is_altermagnet": false, "largest_spin_moment_within_a_sphere_μB": 0.9}, "ground_state": {"method": "r²SCAN", "program": "dft", "energy_above_hull_meV_per_atom": 28, "magnetic_order": "antiferromagnetic"}, "notes_on_the_results": {"notes": ["In the calculated order, spins are opposed in all of the Co1–Co2 pairs at 2.81 Å and in none of the Co1–Co1 pairs at 2.98 Å. An element's sites are numbered as they come in the structure. The real crystal's pattern can be another.", "It isn't an altermagnet, since a translation takes one spin's atoms to the other's, which makes the two spins' bands the same at every k-point. None of the orders that were searched is one."]}}